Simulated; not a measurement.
{"formula": "Ca2C2H", "space_group": "C2/c", "property": "Bader charges", "method": {"name": "r²SCAN, with Bader's analysis of the density", "program": "our DFT code", "known_error": "In our tests on over 100 crystals, our DFT code's and VASP's mean charges of an element differed by 0.01 e in the median, and by about 0.3 e at most, in perchlorates, where our DFT code's match a calculation with all the electrons."}, "notes": ["A Bader charge is not an oxidation state: in a salt it's usually smaller, and in an alloy it also counts how the atoms share the space.", "Our own script averages the atoms' charges, and gives any maximum of the density on a bond between two like atoms of a non-metal or metalloid to those atoms.", "Electrons between the atoms, as in an electride, count as an atom's unless the density has a maximum there."], "structure": {"cell": {"a": 12.66, "b": 4.404, "c": 6.501, "beta": 108.54}, "sites": [["Ca", "8f", 0.1318, 0.1776, 0.0976], ["C", "8f", 0.2219, 0.3586, 0.5223], ["H", "4e", 0, 0.9591, 0.25]], "relaxed_in": "r²SCAN", "starting_structure": "a calculated one, made by putting other elements into a structure from the Materials Project or the Crystallography Open Database and relaxing it with the learned potential PET-OMat"}, "values": {"mean_charges_e": {"Ca": 1.45, "C": -1.0, "H": -0.88}, "mean_basin_volumes_Å3": {"Ca": 15.0, "C": 19.1, "H": 17.8}}, "ground_state": {"method": "r²SCAN", "program": "our DFT code", "energy_above_hull_meV_per_atom": 121, "magnetic_order": "none"}, "notes_on_the_results": {"notes": ["The remaining notes are on the crystal's structure and ground state.", "Another structure of this formula, one from Alexandria in space group Imma, lies 15 meV per atom below the crystal."]}, "run_times": {"this_property": ["Our DFT code, r²SCAN single point with Bader charges (10 atoms, 576 k-points): 11 s on 16 vCPUs (Intel Xeon)."]}}